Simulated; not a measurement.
{"material": "amorphous SiO₂/largely crystalline HfO₂ with an oxide layer of 75% Y and 25% Rb", "family": "dipole layers between amorphous silica and largely crystalline hafnia", "design": {"dopant": "Y", "codopant": "Rb", "share": 25}, "added_cations_1e14_per_cm2": {"Rb": 1.81, "Y": 5.44}, "method": "Learned potentials made this structure. NEP89 quenched the two films, and PET-MAD relaxed them, and then, with every mass set to 25 u, melted the middle of the stack at 5000 K, held it at 3200 K for 4.5 ps, cooled it to 1400 K in 9 ps and then to 100 K, and relaxed it. r²SCAN at 500 eV (PAW, Γ point, dipole correction) then relaxed it for up to 12 steps, towards 0.12 eV/Å. Atoms tagged 0 stayed where the potentials put them, and those tagged 2 moved as one body. The undoped stacks' and crystalline oxides' values were calculated beforehand in the DFT code, with the same PAW files. A threshold shift is the vacuum step of a blank, which is the same stack with a layer of HfO₂, less this stack's.", "check_against_measurements": "This method missed its check: for six elements, differences between mean shifts were 0.32 V off, where 0.25 was allowed and predicting no change gives 0.44. That supports a large change's direction, and not its size. The other quantities are unchecked. No measured shift was compared for Rb. Measured with Y alone, in other stacks: −0.14 V for 0.1 nm of its oxide, and −0.22 V for 0.7 nm (Zheng et al., IEEE Transactions on Electron Devices, 2022).", "limits": "There is no silicon channel, gate metal or fixed charge, and the layer was put at the interface by hand. The potentials have no explicit long-range electrostatics. PET-MAD's energies favour large dipoles more than r²SCAN's do, so it probably exaggerates differences between layers. The slab's free faces can set its gap. The melt's height is fixed by an assumed volume for each oxide, which the added thickness mostly repeats.", "note": "This is one small glass. Its step scatters from glass to glass by 0.6 to 1.2 V, depending on the layer, so only the mean of many is a prediction. A state's shares are as the DFT code divides it among the atoms, and another division would give other shares.", "zero_of_the_shifts": "The blank only adds HfO₂ to HfO₂, which should shift nothing, yet its vacuum step lies 0.26 ± 0.05 V from that of the stack with no layer, for an unknown cause. So the zero of these shifts is unsure by about that much, and those from the blank were mostly more negative than the measured ones.", "threshold_shift_of_all_cells_V": {"mean": -1.014, "standard_error": 0.09, "cells": 125, "mean_from_the_stack_with_no_layer": -0.749}, "r2SCAN": {"vacuum_step_hafnia_less_silica_eV": -2.144, "slab_gap_eV": 2.35, "highest_filled_state_shares": {"O": 0.91, "Si": 0.06, "Hf": 0.0, "Y": 0.0, "Rb": 0.03}, "lowest_empty_state_shares": {"O": 0.4, "Si": 0.0, "Hf": 0.6, "Y": 0.0, "Rb": 0.0}, "threshold_shift_V": 0.755, "largest_force_left_eV_per_angstrom": 0.454, "dopants": {"Rb": {"effective_coordination_number": 5.42, "oxygen_bond_angstrom": 2.938, "share_of_its_oxygens_on_Si": 0.67, "share_of_its_oxygens_on_Hf": 0.25}, "Y": {"effective_coordination_number": 4.69, "oxygen_bond_angstrom": 2.227, "share_of_its_oxygens_on_Si": 0.38, "share_of_its_oxygens_on_Hf": 0.52}}, "Si_O_Si_bridges": 43, "oxygens_on_one_Si": 10, "O_O_bonds": 0}, "structure_from_the_learned_potentials": {"cell_angstrom": [10.5, 10.5, 29.0], "elements": "O O O Si O O Si Si O O O O O O Si O O Si Si O O O Si O O Si Si Si Si O O O Si Si O O O O O O O O O Si O Si O O O O O O Si Si Si O Si O Si O Si O O Si O Si Si O O O O O O O Hf O O O Hf O O O Hf O O O O Hf Hf Hf O Hf Hf Hf O Hf Hf O Hf O Hf Hf O O O Hf Hf O O O O O Hf O O O Hf O O O Hf Hf O Hf O Hf Hf O O O O O O O O O Hf O O O O O O O O Y Y O O O O Rb Y O Rb Y O O O O Y Y", "tags": "001010111011001110000110000011110101011110001100110011000111111100001100212122211211121222112121112111212212211112122212222121111112221122221212111111111111111111", "positions_angstrom": [[1.993, 1.491, 8.726], [4.124, 2.274, 7.329], [1.002, 9.771, 11.942], [9.264, 4.665, 5.805], [8.562, 10.162, 10.603], [5.684, 2.677, 5.298], [4.354, 9.962, 9.378], [3.817, 3.812, 11.126], [7.648, 1.487, 9.541], [8.797, 4.752, 7.359], [9.654, 7.053, 14.588], [0.972, 5.811, 9.702], [2.145, 7.383, 7.789], [10.11, 0.345, 8.481], [6.513, 5.255, 10.574], [8.959, 1.698, 15.929], [3.524, 3.47, 9.581], [0.971, 0.713, 7.719], [4.201, 2.12, 5.723], [4.209, 0.537, 5.361], [8.827, 8.846, 5.814], [4.123, 2.442, 12.009], [8.573, 0.225, 9.005], [0.707, 1.694, 6.436], [6.186, 9.282, 5.794], [2.077, 8.446, 6.556], [9.853, 7.606, 6.124], [4.667, 9.713, 6.182], [4.89, 1.057, 11.627], [2.37, 8.432, 15.01], [7.745, 4.566, 11.506], [6.629, 4.503, 9.093], [0.854, 7.152, 8.754], [9.024, 3.67, 11.086], [7.365, 2.613, 7.428], [5.121, 4.721, 11.263], [4.688, 10.034, 7.77], [2.918, 8.086, 11.602], [0.858, 6.474, 12.463], [10.279, 10.493, 14.461], [2.771, 9.77, 9.682], [10.065, 7.369, 7.751], [2.804, 2.816, 5.15], [7.881, 3.848, 8.346], [4.782, 0.905, 10.013], [7.861, 1.103, 11.112], [1.689, 9.894, 7.161], [1.978, 3.761, 7.427], [10.413, 4.298, 11.647], [6.67, 6.787, 10.499], [3.549, 8.567, 5.881], [7.71, 10.076, 7.818], [1.831, 9.052, 10.809], [1.111, 5.397, 11.291], [2.926, 2.761, 8.296], [8.186, 3.61, 5.132], [1.425, 3.113, 6.042], [5.08, 8.895, 10.4], [8.323, 2.947, 16.744], [0.392, 2.798, 14.416], [4.43, 8.638, 11.923], [8.871, 2.178, 11.766], [6.511, 1.061, 12.008], [10.451, 1.435, 15.128], [9.304, 6.249, 5.388], [7.235, 2.443, 5.806], [7.643, 9.903, 6.207], [7.726, 0.898, 5.516], [9.063, 3.571, 9.474], [2.49, 4.594, 11.641], [0.268, 4.088, 5.471], [0.856, 7.983, 5.573], [8.349, 4.884, 23.816], [9.524, 10.084, 18.275], [1.805, 3.131, 23.44], [1.058, 1.234, 16.386], [8.347, 1.384, 23.812], [0.333, 10.132, 22.055], [9.72, 8.381, 22.341], [4.187, 1.383, 20.13], [4.358, 1.397, 16.404], [0.331, 3.133, 22.053], [5.442, 8.412, 18.311], [1.686, 1.405, 19.709], [9.464, 4.857, 20.087], [3.056, 10.139, 21.857], [4.21, 8.424, 20.176], [1.805, 10.132, 23.442], [1.806, 6.63, 23.436], [7.056, 6.631, 23.444], [1.726, 3.42, 17.969], [2.898, 3.217, 19.729], [4.472, 8.384, 22.338], [2.827, 10.113, 19.818], [3.1, 8.384, 23.808], [8.001, 10.15, 19.695], [8.008, 6.604, 19.703], [9.425, 8.377, 20.25], [7.052, 3.131, 23.44], [4.127, 10.108, 18.291], [8.091, 3.027, 19.746], [0.345, 4.941, 18.404], [0.657, 1.383, 23.868], [6.878, 1.405, 19.943], [3.1, 4.881, 23.806], [9.719, 1.382, 22.341], [0.3, 1.217, 18.292], [5.908, 8.386, 23.868], [5.581, 3.131, 22.05], [6.941, 8.352, 19.848], [9.464, 1.415, 20.115], [1.713, 4.884, 20.025], [5.377, 1.322, 18.307], [3.058, 6.633, 21.852], [4.159, 6.712, 18.305], [5.584, 6.634, 22.054], [4.467, 1.381, 22.341], [0.658, 4.885, 23.866], [6.97, 4.762, 19.545], [8.307, 10.132, 21.857], [7.055, 10.132, 23.44], [9.717, 4.882, 22.341], [8.35, 8.382, 23.814], [5.36, 5.113, 18.225], [0.659, 8.379, 23.867], [2.817, 6.643, 19.81], [0.255, 8.368, 18.736], [9.374, 6.816, 18.224], [1.406, 6.724, 18.281], [6.753, 6.712, 17.876], [7.047, 2.567, 17.707], [8.306, 6.632, 21.858], [0.334, 6.631, 22.046], [5.907, 4.882, 23.865], [6.655, 10.157, 18.066], [1.648, 8.408, 20.187], [4.47, 4.882, 22.336], [5.906, 1.381, 23.867], [3.053, 3.128, 21.853], [3.098, 1.384, 23.816], [4.232, 4.933, 20.164], [8.303, 3.136, 21.856], [1.555, 9.875, 18.1], [5.586, 10.133, 22.048], [0.716, 8.291, 9.883], [3.978, 6.891, 14.962], [3.075, 10.036, 16.31], [4.847, 4.99, 16.308], [7.952, 4.24, 15.922], [10.431, 5.121, 16.468], [4.834, 8.503, 16.344], [8.704, 7.62, 11.635], [0.64, 8.594, 13.728], [4.324, 10.263, 12.442], [6.894, 10.324, 14.902], [3.263, 3.449, 16.195], [2.551, 5.103, 14.92], [9.45, 3.071, 18.05], [4.385, 3.234, 18.291], [4.997, 7.792, 13.158], [8.577, 6.268, 16.213], [0.516, 4.99, 14.306]]}, "structure_after_r2SCAN": {"cell_angstrom": [10.5, 10.5, 29.0], "elements": "O O O Si O O Si Si O O O O O O Si O O Si Si O O O Si O O Si Si Si Si O O O Si Si O O O O O O O O O Si O Si O O O O O O Si Si Si O Si O Si O Si O O Si O Si Si O O O O O O O Hf O O O Hf O O O Hf O O O O Hf Hf Hf O Hf Hf Hf O Hf Hf O Hf O Hf Hf O O O Hf Hf O O O O O Hf O O O Hf O O O Hf Hf O Hf O Hf Hf O O O O O O O O O Hf O O O O O O O O Y Y O O O O Rb Y O Rb Y O O O O Y Y", "tags": "001010111011001110000110000011110101011110001100110011000111111100001100212122211211121222112121112111212212211112122212222121111112221122221212111111111111111111", "positions_angstrom": [[1.993, 1.491, 8.726], [4.124, 2.274, 7.329], [1.022, 9.913, 11.833], [9.264, 4.665, 5.805], [8.588, 10.173, 10.593], [5.684, 2.677, 5.298], [4.386, 10.026, 9.349], [3.859, 3.91, 11.078], [7.671, 1.5, 9.524], [8.797, 4.752, 7.359], [9.997, 8.113, 14.498], [0.98, 5.792, 9.647], [2.145, 7.383, 7.789], [10.11, 0.345, 8.481], [6.566, 5.309, 10.54], [10.224, 2.159, 15.8], [3.518, 3.502, 9.569], [0.971, 0.713, 7.719], [4.201, 2.12, 5.723], [4.209, 0.537, 5.361], [8.827, 8.846, 5.814], [4.274, 2.578, 11.974], [8.578, 0.223, 8.992], [0.707, 1.694, 6.436], [6.186, 9.282, 5.794], [2.077, 8.446, 6.556], [9.853, 7.606, 6.124], [4.667, 9.713, 6.182], [4.971, 1.164, 11.588], [3.17, 8.748, 15.008], [7.65, 4.447, 11.518], [6.626, 4.507, 9.084], [0.854, 7.152, 8.754], [9.003, 3.681, 11.088], [7.365, 2.613, 7.428], [5.074, 4.938, 11.153], [4.688, 10.034, 7.77], [2.978, 8.283, 11.714], [0.995, 6.507, 12.404], [11.424, 10.784, 14.502], [2.816, 9.778, 9.635], [10.065, 7.369, 7.751], [2.804, 2.816, 5.15], [7.881, 3.848, 8.346], [4.795, 0.973, 9.988], [7.919, 1.12, 11.082], [1.689, 9.894, 7.161], [1.978, 3.761, 7.427], [10.367, 4.384, 11.591], [6.926, 6.798, 10.462], [3.549, 8.567, 5.881], [7.71, 10.076, 7.818], [1.867, 9.129, 10.764], [1.094, 5.402, 11.222], [2.926, 2.761, 8.296], [8.186, 3.61, 5.132], [1.425, 3.113, 6.042], [5.138, 8.97, 10.351], [9.434, 3.49, 16.333], [1.373, 2.988, 13.856], [4.549, 8.787, 11.875], [8.946, 2.168, 11.762], [6.576, 1.104, 11.976], [11.613, 1.807, 14.87], [9.304, 6.249, 5.388], [7.235, 2.443, 5.806], [7.643, 9.903, 6.207], [7.726, 0.898, 5.516], [9.054, 3.58, 9.479], [2.48, 4.599, 11.632], [0.268, 4.088, 5.471], [0.856, 7.983, 5.573], [9.441, 5.486, 23.394], [10.601, 10.7, 17.889], [2.897, 3.733, 23.018], [2.352, 1.902, 16.003], [9.439, 1.987, 23.39], [1.426, 10.734, 21.633], [10.812, 8.984, 21.919], [5.277, 1.938, 19.722], [5.512, 1.899, 15.996], [1.424, 3.736, 21.631], [6.493, 8.983, 17.885], [2.769, 1.981, 19.36], [10.545, 5.484, 19.712], [4.149, 10.741, 21.435], [5.288, 8.995, 19.752], [2.898, 10.734, 23.02], [2.898, 7.233, 23.014], [8.149, 7.234, 23.022], [2.695, 3.928, 17.632], [3.935, 3.778, 19.339], [5.564, 8.986, 21.916], [3.911, 10.696, 19.396], [4.192, 8.986, 23.386], [9.087, 10.732, 19.264], [9.081, 7.197, 19.309], [10.509, 8.967, 19.831], [8.145, 3.734, 23.019], [5.184, 10.665, 17.853], [9.166, 3.626, 19.344], [1.383, 5.548, 18.0], [1.749, 1.985, 23.446], [7.977, 1.997, 19.492], [4.192, 5.484, 23.384], [10.812, 1.984, 21.919], [1.428, 1.836, 17.899], [7.001, 8.988, 23.447], [6.674, 3.733, 21.628], [8.022, 8.941, 19.425], [10.575, 2.052, 19.686], [2.789, 5.48, 19.601], [6.458, 1.866, 17.856], [4.15, 7.236, 21.43], [5.176, 7.272, 17.85], [6.676, 7.236, 21.632], [5.559, 1.984, 21.919], [1.751, 5.487, 23.444], [8.04, 5.333, 19.156], [9.4, 10.735, 21.435], [8.147, 10.734, 23.018], [10.81, 5.485, 21.919], [9.442, 8.984, 23.392], [6.391, 5.661, 17.881], [1.751, 8.982, 23.445], [3.865, 7.243, 19.389], [1.315, 8.969, 18.29], [10.408, 7.396, 17.821], [2.458, 7.313, 17.873], [7.777, 7.245, 17.502], [8.098, 3.161, 17.213], [9.398, 7.234, 21.436], [1.426, 7.234, 21.625], [7.0, 5.484, 23.443], [7.732, 10.714, 17.645], [2.713, 9.006, 19.751], [5.563, 5.484, 21.914], [6.998, 1.984, 23.445], [4.145, 3.73, 21.431], [4.191, 1.986, 23.394], [5.304, 5.53, 19.755], [9.396, 3.738, 21.434], [2.606, 10.514, 17.706], [6.678, 10.735, 21.626], [0.781, 8.269, 9.908], [4.77, 7.235, 14.917], [4.13, 10.513, 15.835], [5.907, 5.456, 15.976], [9.223, 4.634, 15.263], [11.472, 5.803, 16.06], [5.885, 9.043, 15.948], [8.847, 7.732, 11.789], [1.359, 8.862, 13.683], [4.37, 10.396, 12.425], [8.431, 10.577, 14.663], [4.373, 3.818, 15.852], [3.514, 5.362, 14.637], [10.461, 3.806, 17.661], [5.417, 3.763, 17.918], [5.325, 7.953, 12.966], [9.452, 6.755, 15.862], [1.488, 5.088, 14.056]]}, "run_times": ["melt and quench of 2 cells with the learned potential PET-MAD, 64 runs (162 atoms): 2,376 to 4,956 s each on 4 vCPUs (AMD EPYC, Intel Xeon).", "r²SCAN relaxation, 126 runs (162 atoms): 130 to 880 s each on 16 vCPUs (AMD EPYC, Intel Xeon).", "HSE06 single point, 4 runs (162 atoms): 788 to 1,684 s each on 16 vCPUs (Intel Xeon)."]}